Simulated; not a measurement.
{"step": "SiHI2* → SiI2* + H*", "face": "NiSi₂(111)", "about": "Part of a network of reactions for the thermal atomic layer deposition of NiSi2 on itself. The slab was cut from the crystal at rev-vdW-DF2's lattice (a = 5.437 Å), and is 10.9 Å thick, with its lowest 50% of atoms held and Si outermost. In rev-vdW-DF2 it had the lowest surface energy of 18 endings of 9 low-index faces that aren't polar, each in its smallest cell, at chemical potentials midway between those of the film's equilibria with its two neighbouring solids. In rev-vdW-DF2's tests of this slab with Cl, CO and an adatom, a finer k-mesh than the energies' moved an energy of adsorption by up to 0.02 eV (2.5%), a wider cell (where the site was the same) by 0.009 eV (1.1%), and more held layers by 0.01 eV (1.2%), where the percentages are of those energies' mean size.", "method": "Plane-wave PAW DFT in our DFT code. rev-vdW-DF2 made the structures and vibrations, from starts that learned potentials proposed, and r²SCAN+rVV10, optB88-vdW and RPBE are single points on those structures. optB88-vdW is close kin to rev-vdW-DF2, so their agreement shows little, and RPBE has no dispersion, so it binds large fragments too weakly. A star marks what is adsorbed. Each fragment is alone in its cell on a clean face, where a film that grows is crowded and rough. Energies are electronic, with no zero-point energy unless they say so. The slab is Ni36Si72, with its lowest 54 atoms held, in a cell of 1.15 nm² by 27.5 Å, with a dipole correction. Its k-mesh is 2×2 shifted for structures and 3×3 shifted for energies, which are extrapolated from a Gaussian smearing of 0.2 eV. Each energy had a search for lower electronic states. rev-vdW-DF2's also tested for a magnet, and the other methods have spin only where it found one. Wavenumbers are with the slab held still, so by the reduced mass the stretch of a bond to one of its atoms is too low, by up to about half where that atom is much the lighter. Reactants and products are each at their lowest found, and apart, from runs that aren't among those timed here. Atoms count as bonded within 1.22 times the sum of their covalent radii plus 0.1 Å, and hollows of different stacking aren't told apart.", "search": "The learned potential PET-MAD began 18 scans and 40 guesses with the bonds half made, and refined the lowest, which it also tried at 24 other places. Another learned potential climbed from 32 copies of the lowest tops. DFT tried 3 of the lowest paths, and a lower one may exist. Moves between sites and conformers are taken to be faster than the step. One calculator jumped between all these structures, which is the likely cause of any warning on its trajectory's energy.", "known_errors": ["Against 15 barriers of small molecules on Ru, Rh, Ir and NiAl, derived from measurements (three are those of functionals that match molecular beams, one of them RPBE), the mean absolute error was 0.41 eV (46% of the mean size) in rev-vdW-DF2, 0.50 (55%) in r²SCAN+rVV10, 0.35 (39%) in optB88-vdW and 0.16 (18%) in RPBE. On average rev-vdW-DF2 put the 7 from the gas 0.56 eV (77%) too low, the 5 splittings on the surface 0.29 eV (31%) too low and the 3 recombinations 0.28 eV (22%) too high. In rev-vdW-DF2, 29 differences between them of over 0.2 eV (0.87 on average) were 58% off, and 86% had the right sign. So rev-vdW-DF2 missed our pass mark (0.2 eV and 25%, with differences under 50% off and 85% right in sign). RPBE met it. Trends between faces are barely tested. No measured case had a halogen, a precursor or a large ligand, or was on Mo or a silicide.", "A random 162 steps were searched again on PET-MAD alone, about three times as hard and from another seed. In rev-vdW-DF2 its top was over 0.1 eV lower (about 14% of a typical barrier) in 24, and that much higher in 11. Only 10 of the lower ones were converged saddles that lead to the products, and those were at most 0.5 eV lower.", "As a test of the program alone, VASP made r²SCAN+rVV10 single points on the same structures for 1099 steps of smaller fragments without spin. Its barriers differed from our DFT code's by a mean 0.004 eV (0.6% of their mean size), and by at most 0.03."], "outcome": "The top is a saddle that was converged on DFT's forces, with a negative curvature along its mode. DFT relaxations from its two sides gave the structures before and after it. Those could stop at 0.05 eV/Å, so either may be a shelf and no true minimum.", "top_above_the_reactants_eV": {"rev-vdW-DF2": 0.66, "r²SCAN+rVV10": 0.79, "optB88-vdW": 0.7, "RPBE": 0.66, "range": "0.13 eV, 19% of their mean size (0.13 eV without RPBE)"}, "rates": {"about": "By transition-state theory, at kT/h over the highest in free energy of the top and the two sides, with no tunnelling, diffusion or count of equivalent paths. Where two fragments meet, a constant is per site, and is to be multiplied by both coverages. The adsorbate's atoms vibrate harmonically on a rigid slab, with imaginary modes and those under 50 cm⁻¹ raised to that, which understates the entropy of what is loosely bound.", "°C": [200, 300, 400], "forward": {"rev-vdW-DF2_zero_point_change_to_the_top_eV": -0.1, "rev-vdW-DF2_prefactor_over_the_top_at_300_°C_per_s": "1.2e+13", "log10_rate_constant_per_s": {"rev-vdW-DF2": [7.1, 8.2, 9.0], "r²SCAN+rVV10": [5.7, 7.0, 8.0], "optB88-vdW": [6.6, 7.8, 8.6], "RPBE": [7.1, 8.2, 9.0], "range": [1.4, 1.2, 1.0], "range_without_RPBE": [1.4, 1.2, 1.0]}}}, "in_rev-vdW-DF2": {"apart": {"SiHI2*": "Si to 1 Si", "H*": "H to 1 Si"}, "along_the_path": {"before": {"eV_against_the_top_on_the_structures_mesh": -0.67, "parting_Si2–H3_Å": 1.5, "bonded": "Si to 1 Si"}, "top": {"eV_against_the_top_on_the_structures_mesh": 0.0, "parting_Si2–H3_Å": 1.99, "bonded": "Si to 1 Si; H to 1 Si; I to 1 Si"}, "after": {"eV_against_the_top_on_the_structures_mesh": -0.33, "parting_Si2–H3_Å": 4.14, "bonded": "I to 1 Si (×2); Si to 1 Si; H to 1 Si"}}, "at_the_top": {"bonds_to_the_slab_Å": {"Si2–Si(s)": [2.41], "H3–Si(s)": [1.64], "I4–Si(s)": [2.89]}, "own_bonds_Å": {"I1–Si2": 2.53, "Si2–I4": 2.67}, "bader_charge_e": -0.52, "bader_charges_e": {"I1": -0.41, "Si2": 0.67, "H3": -0.46, "I4": -0.32}, "work_function_eV": {"clean": 4.74, "with_it": 4.96}, "largest_move_of_a_slab_atom_Å": 0.17, "wavenumbers_cm-1": "321i 16 27 28 51 61 85 239 254 334 645 1210", "structure_Å": "I1 0.00 0.00 3.88; Si2 1.52 0.98 2.11; H3 2.43 2.65 1.51; I4 3.87 -0.10 2.75; Si(s) 0.97 -0.05 0.00; Si(s) 2.85 3.21 0.03; Si(s) 4.75 -0.08 0.00"}}, "notes": ["SiI2* has no energy, as it relaxed to SiI* + I*."], "run_times": ["a search for a fragment's poses with the learned potential PET-MAD (112 atoms): 665 s on 16 vCPUs (Intel Xeon).", "a search for a step's saddles with the learned potential PET-MAD (112 atoms): 1,302 s on 16 vCPUs (Intel Xeon).", "rev-vdW-DF2 search for a saddle and its ends in our DFT code, with the learned potential PET-MAD choosing the steps (112 atoms): 1,385 s on 16 vCPUs (AMD EPYC).", "rev-vdW-DF2 relaxation of a slab in our DFT code (108 atoms): 33 s on 16 vCPUs (AMD EPYC).", "rev-vdW-DF2 single point on a slab in our DFT code, with a search for lower electronic states, 3 runs (108 to 112 atoms): 26 to 670 s each on 16 vCPUs (AMD EPYC, Intel Xeon).", "r²SCAN+rVV10 single point on a slab in our DFT code, with a search for lower electronic states, 2 runs (108 to 112 atoms): 128 to 387 s each on 16 vCPUs (AMD EPYC, Intel Xeon).", "optB88-vdW single point on a slab in our DFT code, with a search for lower electronic states, 2 runs (108 to 112 atoms): 47 to 104 s each on 16 vCPUs (AMD EPYC, Intel Xeon).", "RPBE single point on a slab in our DFT code, with a search for lower electronic states, 2 runs (108 to 112 atoms): 45 to 92 s each on 16 vCPUs (AMD EPYC, Intel Xeon).", "searches for saddles and their ends with a learned potential, and not DFT (112 atoms): 15 s on one shared H100.", "rev-vdW-DF2 force constants of an adsorbate by finite differences in our DFT code (112 atoms): 386 s on 16 vCPUs (AMD EPYC)."]}